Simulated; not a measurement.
{"formula": "La4MgMo2O12", "space_group": "P-1", "property": "refractive index and optical absorption", "method": {"name": "r²SCAN+U by independent particles, moved to HSE06's gap, without excitons, local fields, phonons or spin–orbit coupling", "program": "dft", "known_error": "We have no test on magnets, and in our tests on 54 other crystals with direct gaps over 1.2 eV, it missed the refractive index measured below the gap by 3% on average."}, "notes": ["Those differ slightly, which adds to the error of any difference between the runs, and can by itself fail a check.", "In a magnet one shift for all transitions is crude, and those within an ion's own shell, which colour many such crystals, are missing. r²SCAN+U misplaces the f levels of La, so the transitions from or to them are unreliable.", "The onsets share the error of HSE06's gap. In our one test on a magnet of a 4d or 5d metal HSE06's gap was about 2 eV wider than the measured one, and in 44 magnetic insulators of 3d metals it missed by 0.7 eV on average.", "The remaining notes are on the crystal's structure and ground state.", "The gap in r²SCAN+U may be too narrow, but a U on Mo or W can also open a gap in a crystal that is really a metal.", "r²SCAN+U can choose the wrong magnetic order, or give one to a crystal that really has none.", "A U can give moments to a compound with one d electron that really has none, as it does the metal SrVO₃, and VO₂, whose ions really pair."], "caution": "Some of these results are doubtful; see the notes after them.", "structure": {"cell": {"a": 5.608, "b": 5.841, "c": 7.922, "alpha": 91.18, "beta": 91.96, "gamma": 90.88}, "sites": [["La", "2i", 0.0351, 0.5611, 0.2553], ["La", "2i", 0.4932, 0.0668, 0.263], ["Mg", "1a", 0, 0, 0], ["Mo", "1b", 0, 0, 0.5], ["Mo", "1e", 0.5, 0.5, 0], ["O", "2i", 0.0932, 0.0316, 0.7499], ["O", "2i", 0.1627, 0.277, 0.455], ["O", "2i", 0.215, 0.297, 0.0561], ["O", "2i", 0.294, 0.8288, 0.4511], ["O", "2i", 0.3021, 0.7843, 0.0582], ["O", "2i", 0.3904, 0.5226, 0.7755]], "relaxed_in": "r²SCAN+U (U = 2.7 eV on Mo)", "starting_structure": "a calculated one from the Materials Project"}, "values": {"refractive_index_at_long_wavelengths": 2.21, "electronic_permittivity": 4.87, "refractive_index_at_589_nm": 2.31, "refractive_index_at_589_nm_by_polarisation": {"at 28° from a": 2.26, "at 46° from c": 2.32, "at 45° from c": 2.35}, "birefringence_at_long_wavelengths": 0.081, "birefringence_at_589_nm": 0.096, "abbe_number": null, "onset_of_direct_absorption_at_1_per_μm_eV": 2.2, "onset_above_band_gap_eV": 0.27, "onset_of_direct_absorption_at_10_per_μm_eV": 3.93, "direct_absorption_at_589_nm_per_μm": 0.22, "efficiency_of_an_ideal_solar_cell_0.5_μm_thick_by_direct_absorption_percent": 9.7}, "ground_state": {"method": "r²SCAN+U", "program": "dft", "energy_above_hull_meV_per_atom": 46, "magnetic_order": "antiferromagnetic"}, "notes_on_the_results": {"notes": ["Every transition is moved up by 0.40 eV, which makes the least direct gap 1.97 eV, as in HSE06. The band gap in HSE06 is 1.93 eV, and without phonons nothing is absorbed between the two.", "The transition across r²SCAN+U's least direct gap is forbidden or nearly so: its Kane energy 2|p|²/m is under 0.01 eV. No transition at that point up to 3.0 eV higher has a mean Kane energy of 1 eV.", "Some polarisation reaches 1 per μm at 2.18 eV, and each has done so by 2.89 eV. But they don't all reach it at once until 3.76 eV.", "Up to 9 eV, the mean ε₂, smoothed, has peaks of 0.22 at 2.7 eV, 4.4 at 4.9 eV and 4.1 at 6.5 eV.", "Light of 589 nm lies above the direct gap, so the index there is the real part of a complex one, which we haven't tested and which can change fast with the wavelength. The mean index rises by 0.0795 from 656 to 486 nm, for an Abbe number of 16.5, which doesn't count, since the crystal absorbs at or near those wavelengths.", "Sunlight (AM1.5G) offers 16.3 mA/cm² above the band gap of 1.93 eV, of which a film 500 nm thick on a mirror, with no reflection at its front, absorbs 6.6. With only the radiative loss of a perfect absorber with that gap, a film's efficiency would be 9.7%.", "HSE06 can hold up moments and open a false gap in a compound of a 4d or 5d metal that is really a metal, as many ruthenates and molybdates are."]}, "run_times": {"this_property": ["HSE06 single point with band energies (38 atoms, 16 k-points, bands at 2 k-points, spin-polarised): 82 s on 32 vCPUs (AMD EPYC).", "PBEsol+U single point (38 atoms, 8 k-points, spin-polarised): 38 s on 4 vCPUs (Intel Xeon Platinum 8175M).", "PBEsol+U single point (38 atoms, 8 k-points, spin-polarised): 3 s on one H100 GPU.", "PBEsol+U search for the lowest filling of the orbitals (38 atoms, 8 k-points, spin-polarised, light settings): 8.1 min on 4 vCPUs (Intel Xeon Platinum 8375C).", "HSE06 single point with band energies (38 atoms, 16 k-points, bands at 2 k-points, spin-polarised): 20 min on 32 vCPUs (Intel Xeon).", "r²SCAN+U single point with independent-particle optics, 2 runs (38 atoms, 90 k-points, spin-polarised): 2.5 min (1 k-point for the optics, 170 empty bands) and 71 min (228 empty bands) on 16 vCPUs (AMD EPYC).", "Together these used 31 vCPU-hours and 3 s of an H100."]}}